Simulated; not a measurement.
{"formula": "Ba2MnS3", "space_group": "Cmcm", "property": "effective masses", "method": {"name": "r²SCAN+rVV10 without spin–orbit coupling or phonons, as the bare bands' conductivity masses, averaged over each edge's carriers at 300 K", "program": "The DFT code and BoltzTraP2 26.3.1", "known_error": "We have no test on magnets, whose masses depend strongly on the functional."}, "notes": ["A carrier's mass is the harmonic mean over directions.", "The distance to the next band is the least at one k-point, among the states within 0.1 eV of the edge.", "The masses are averaged over magnetic domains.", "The moments are held in their order, which a real crystal may have lost at 300 K. Another order, even of nearly the same energy, can halve or double a heavy mass.", "The remaining notes are on the crystal's structure and ground state.", "Without a U, the gap in r²SCAN+rVV10 of a compound with moments on an open d shell can be several times too narrow.", "r²SCAN+rVV10 can choose the wrong magnetic order, or give one to a crystal that really has none."], "structure": {"cell": {"a": 4.259, "b": 13.432, "c": 12.246}, "sites": [["Ba", "4a", 0, 0, 0], ["Ba", "4c", 0, 0.2517, 0.25], ["Mn", "4c", 0, 0.5333, 0.25], ["S", "4c", 0, 0.9366, 0.25], ["S", "8f", 0, 0.3575, 0.5987]], "relaxed_in": "r²SCAN+rVV10", "starting_structure": "a calculated one from the Open Quantum Materials Database"}, "values": {"electron_mass_mₑ": 0.61, "electron_masses_by_direction_mₑ": {"along a": 0.44, "along b": 0.72, "along c": 0.79}, "electron_density_of_states_mass_mₑ": 0.62, "effective_density_of_conduction_states_at_300_K_per_cm3": 1.2e+19, "distance_to_the_next_conduction_band_of_its_spin_eV": 0.34, "hole_mass_mₑ": 2.9, "hole_masses_by_direction_mₑ": {"along c": 1.4, "along b": 3.8, "along a": 19}, "hole_density_of_states_mass_mₑ": 4.5, "effective_density_of_valence_states_at_300_K_per_cm3": 2.4e+20, "distance_to_the_next_valence_band_of_its_spin_eV": 0.0}, "ground_state": {"method": "r²SCAN+rVV10", "program": "dft", "energy_above_hull_meV_per_atom": 92, "magnetic_order": "antiferromagnetic"}, "notes_on_the_results": {"notes": ["The magnetic cell is twice as large as the crystal's primitive cell. That folds the bands, so the next band can be the same one, brought from another wavevector.", "The remaining notes are on the crystal's structure and ground state.", "The crystal lies 92 meV per atom above another structure of this formula, a measured one (COD 4344297) in space group Pnma."]}, "run_times": {"this_property": ["r²SCAN+rVV10 single point with band energies, 7 runs (24 atoms, 60 k-points, spin-polarised): from 22 s (bands at 1 k-point) to 2.4 min (bands at 320 k-points) on 16 vCPUs (AMD EPYC), summing to 9.3 min.", "BoltzTraP2, band interpolation and Boltzmann transport (24 atoms, 16 bands, 478 irreducible k-points): 17 s on 4 vCPUs (AMD EPYC).", "Together these used 2.5 vCPU-hours."]}}